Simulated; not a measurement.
{"formula": "LiInF4", "space_group": "Pbcn", "property": "dielectric response", "method": {"name": "r²SCAN perturbation theory, at 0 K", "program": "dft", "known_error": "In our tests against measurements, in r²SCAN, electronic permittivities of main-group and closed-shell compounds were typically 4% too high (65 crystals), and static ones under 20 were 4% off (85, mostly measured at room temperature)."}, "notes": ["The indices and the reflectance, at normal incidence, hold well below the gap and above the vibrations, and the polarisability is by Clausius and Mossotti's relation. A single permittivity is a mean over directions, and the single index and the reflectance follow from the mean electronic permittivity. The principal indices are listed lowest first, and the birefringence is their spread.", "Tensors have x along a and y in the plane of a and b, and a Born tensor is that of the atom at its site's listed position, with a row for each direction of the field. An element's sites are numbered in the structure's order.", "The listed frequencies are harmonic, at Γ and transverse, with each degenerate set given once. Stability away from Γ wasn't calculated.", "The remaining notes are on the crystal's structure and ground state.", "The gap of a halide in r²SCAN is typically 25 to 35% too narrow, by our tests."], "values": {"static_permittivity": 7.87, "electronic_permittivity": 2.28, "ionic_permittivity": 5.59, "refractive_index": 1.51, "principal_refractive_indices": [1.507, 1.511, 1.514], "birefringence": 0.006, "reflectance_below_the_gap": 0.041, "electronic_polarisability_Å3_per_formula_unit": 4.95, "static_permittivity_tensor": [[9.06, 0, 0], [0, 7.31, 0], [0, 0, 7.24]], "electronic_permittivity_tensor": [[2.29, 0, 0], [0, 2.28, 0], [0, 0, 2.27]], "born_charges_e": [{"site": "Li", "mean": 1.12, "tensor": [[1.12, 0, 0.03], [0, 1.16, 0], [0.06, 0, 1.09]]}, {"site": "In", "mean": 3.2, "tensor": [[3.24, 0, 0.07], [0, 3.13, 0], [0, 0, 3.23]]}, {"site": "F1", "mean": -1.12, "tensor": [[-1.13, 0.23, 0.4], [0.19, -1.02, -0.2], [0.42, -0.22, -1.2]]}, {"site": "F2", "mean": -1.05, "tensor": [[-1.05, -0.23, -0.16], [-0.27, -1.12, -0.14], [-0.17, -0.12, -0.97]]}], "infrared_active_frequencies_cm-1": [83, 94, 129, 136, 147, 151, 158, 207, 222, 244, 274, 276, 280, 295, 357, 360, 397, 406, 407, 412, 414, 468, 476, 479, 542], "permittivity_that_each_adds": [0.3, 0.48, 0.68, 0.04, 0.8, 0.39, 0.5, 0.23, 0.03, 0.1, 0.07, 0.14, 0.04, 0.31, 0.1, 0.28, 0.17, 0.15, 0.03, 0.09, 0.03, 0.24, 0.25, 0.14, 0.0], "other_optical_frequencies_cm-1": [61, 81, 92, 108, 122, 145, 145, 150, 156, 159, 162, 186, 190, 196, 200, 216, 223, 238, 240, 249, 262, 271, 276, 292, 299, 308, 334, 337, 339, 372, 374, 379, 406, 407, 415, 441, 468, 470, 505, 513, 538, 544, 549, 572], "highest_polar_longitudinal_frequency_cm-1": 593}, "structure": {"cell": {"a": 4.759, "b": 11.683, "c": 4.977}, "sites": [["Li", "4c", 0, 0.0551, 0.25], ["In", "4c", 0, 0.3322, 0.25], ["F", "8d", 0.2273, 0.1916, 0.0833], ["F", "8d", 0.2362, 0.0561, 0.5676]], "relaxed_in": "r²SCAN", "starting_structure": "a measured one from the Crystallography Open Database"}, "ground_state": {"method": "r²SCAN", "program": "dft", "energy_above_hull_meV_per_atom": 0, "magnetic_order": "none"}, "notes_on_the_results": {"notes": ["Of the 5.59 that the ions add to the mean permittivity, 0.80 comes from the vibration at 147 cm⁻¹ (kinetic energy 87% F and 13% In), 0.68 from that at 129 cm⁻¹ (56% F and 40% In) and 0.50 from that at 158 cm⁻¹ (73% F and 26% In). The lowest vibration that adds 0.1 or more is at 83 cm⁻¹ (79% F and 16% In), and adds 0.30. The polar vibrations' mean frequency, weighted by what each adds and taken over inverse squares, is 153 cm⁻¹.", "The lowest optical vibration's kinetic energy is 74% In and 25% F, and the highest one's 63% F and 29% Li.", "The structure's symmetry forbids piezoelectricity."]}, "run_times": {"this_property": ["r²SCAN DFPT Γ-point phonons, permittivity and Born charges with their ground state (24 atoms, 32 k-points, further k-points of its own for the field's response): 40 s on 16 vCPUs (AMD EPYC)."]}}